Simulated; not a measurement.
{"molecule": "HfCl(OH)2", "what": "The cross section and rate for the ionisation of chlorodihydroxohafnium by electrons, with its polarisability, in the gas", "formula": "H2ClHfO2", "ligands": {"OH": "hydroxo"}, "about": "Each species is calculated as one molecule in vacuum, in its lowest form found. Molecules are chosen to fill series, and some have never been made.", "series": ["The ions of MCl(OH)2, in the gas", "The ions of Hf(OH)2X, in the gas", "The ions of HfClX2, in the gas", "The ions of HfClₙ(OH)2, in the gas", "The ions of HfCl₃₋ₙ(OH)ₙ, in the gas", "The ions of HfCl(OH)ₙ, in the gas"], "method": {"structure": "The lowest form found of the neutral, a doublet, from starts that the learned potential OrbMol-v2 proposed. It was relaxed in ωB97X-D3(BJ), in PySCF.", "cross_section": "The binary-encounter-Bethe (BEB) model of Kim and Rudd (Phys. Rev. A 50, 3954), a formula with no fitted constant, on the binding and kinetic energies of Hartree–Fock orbitals from PySCF 2.15.1. Those are in def2-TZVP. The level with the largest share (100%) of the orbital that ωB97X-D3(BJ)'s ion lacks is moved to ωB97M-V's vertical ionisation energy, as is any that lies above that, and the others keep Hartree–Fock's energies, which are often too deep. The rates depend strongly on those levels, so they're rougher than the peak. It's the total over all the ions that a collision gives, but leaves out excitation followed by autoionisation. Orbitals of like energies are listed together. Atoms beyond Ne have that basis uncontracted, and SBKJC core potentials, after Huo and Kim (Chem. Phys. Lett. 319, 576). Ionisation from those cores is left out.", "on_G₀W₀'s_levels": "The same sum, on ωB97X-D3(BJ)'s orbitals in that basis, with their binding energies from PySCF's G₀W₀ (density-fitted, by analytic continuation), and with no level moved. Each estimates a band of the photoelectron spectrum, without spin–orbit coupling, though beyond about 20 eV a real band often breaks up into satellites. Levels that DFT puts deeper than 40 eV only keep DFT's energies, and are marked so. A level's make-up is Löwdin's, in the free atoms' orbitals. Each spin has levels of its own, which only roughly stand for the ion's multiplets.", "dipole_and_polarisability": "ωB97M-V without its VV10 term, in PySCF, with all electrons in x2c-TZVPPall and diffuse functions. The polarisability is the electronic part alone, from the dipole in small static fields."}, "checks_against_measurements": ["On 1 measured peak cross section of a transition metal's compound, BEB on Hartree–Fock's levels is off by 0.30 Å² (2.0%), but that is too few to judge. BEB on G₀W₀'s levels is off by 9.7%.", "The rates, and the cross sections away from the peak, aren't checked.", "On 23 measured first photoelectron bands of transition metals' compounds (mostly closed shells), G₀W₀ is off by a mean of 0.25 eV (2.6%) and at most 0.7 eV, which passes the limit of 5% that was set beforehand. Their deeper levels aren't checked.", "On 16 measured polarisabilities (of hydrides, halides, three metallocenes and OsO4), ωB97M-V is off by a mean of 0.31 Å³ (3.6%), which passes the limit of 6% that was set beforehand, as do its trends. It had no case like this one, so this counts as unchecked."], "vertical_ionisation_energy_eV": {"ωB97M-V": 7.1, "PBE0-D3(BJ)": 7.18, "r²SCAN-D4": 7.24, "B2GP-PLYP-D3(BJ)": 7.11, "CCSD(T)": 7.11}, "Hartree–Fock_orbitals_[binding_eV,kinetic_eV,electrons]": [[7.7, 24.3, 1, "moved to the ionisation energy"], [12.2, 23.1, 4], [13.1, 31.3, 2], [13.9, 56.2, 4], [14.1, 55.2, 2], [14.4, 49.3, 2], [18.5, 56.4, 2], [19.3, 53.0, 2], [28.5, 15.6, 2], [35.1, 74.2, 4], [44.1, 44.5, 1], [45.6, 43.1, 5], [81.8, 33.1, 2], [559.2, 794.4, 4]], "BEB_cross_section_Å²": {"8 eV": 0.16, "10 eV": 0.515, "12 eV": 0.81, "15 eV": 1.97, "20 eV": 4.36, "30 eV": 7.58, "50 eV": 10.2, "70 eV": 10.9, "100 eV": 10.7, "200 eV": 8.66, "500 eV": 5.2, "1000 eV": 3.18}, "its_peak": {"eV": 77, "Å²": 10.9}, "BEB_rate_coefficient_for_Maxwellian_electrons_m³_per_s": {"kT = 2 eV": {"value": 6e-16, "with_the_methods'_highest_and_lowest_ionisation_energies": [5.5e-16, 6e-16]}, "kT = 3 eV": {"value": 3.3e-15, "with_the_methods'_highest_and_lowest_ionisation_energies": [3.2e-15, 3.3e-15]}, "kT = 5 eV": {"value": 1.7e-14, "with_the_methods'_highest_and_lowest_ionisation_energies": [1.7e-14, 1.7e-14]}, "kT = 10 eV": {"value": 8e-14, "with_the_methods'_highest_and_lowest_ionisation_energies": [7.9e-14, 8e-14]}}, "on_G₀W₀'s_levels": {"G₀W₀_levels_[binding_eV,kinetic_eV,electrons,make-up]": [[7.0, 24.1, 1, "60% Hf 5d, 37% Hf 6s"], [11.5, 28.7, 2, "82% Cl 3p"], [11.6, 23.3, 2, "90% Cl 3p"], [12.2, 39.5, 2, "56% Cl 3p, 40% O 2p"], [12.4, 54.8, 4, "85% O 2p"], [12.6, 55.7, 2, "86% O 2p"], [13.0, 41.8, 2, "48% O 2p, 32% Cl 3p"], [17.0, 58.1, 2, "69% O 2p"], [17.7, 54.3, 2, "71% O 2p"], [24.0, 15.7, 2, "90% Cl 3s"], [30.1, 75.2, 3, "73% O 2s"], [30.6, 74.7, 1, "73% O 2s"], [41.0, 43.4, 3, "99% Hf 5p", "DFT's"], [41.5, 42.9, 3, "94% Hf 5p", "DFT's"], [73.4, 33.6, 2, "98% Hf 5s", "DFT's"], [523.0, 793.8, 4, "100% O 1s", "DFT's"]], "BEB_cross_section_Å²": {"8 eV": 0.191, "10 eV": 0.558, "12 eV": 0.947, "15 eV": 2.68, "20 eV": 5.4, "30 eV": 8.93, "50 eV": 11.8, "70 eV": 12.4, "100 eV": 12.1, "200 eV": 9.74, "500 eV": 5.8, "1000 eV": 3.53}, "its_peak": {"eV": 74, "Å²": 12.4}, "BEB_rate_coefficient_for_Maxwellian_electrons_m³_per_s": {"kT = 2 eV": 7.2e-16, "kT = 3 eV": 4.1e-15, "kT = 5 eV": 2.1e-14, "kT = 10 eV": 9.5e-14}, "agreement": "Its first level, at 6.98 eV, is 2% below ωB97M-V's vertical ionisation energy without its spin–orbit shift. Its peak is 14% above that on Hartree–Fock's levels, and its rate at kT = 3 eV is 24% above theirs."}, "in_ωB97M-V": {"dipole_moment_D": 3.25, "mean_polarisability_Å³": 10.4}, "atoms_in_ωB97X-D3(BJ)_Å": "Hf 0.000 0.000 0.000; Cl -1.685 1.601 0.450; O 0.648 -1.122 1.411; H 1.035 -1.723 2.041; O 0.720 -0.164 -1.768; H 1.141 -0.312 -2.609", "run_times": ["ωB97X-D3(BJ) relaxations of a neutral species, with its vibrations, and its single points in four functionals and with spin–orbit coupling, and its ions at that structure, its Hartree–Fock orbitals and its dipole in small fields, in PySCF (6 atoms): 646 s on 4 vCPUs (AMD EPYC).", "ωB97X-D3(BJ) single points of a neutral and its cation, with the neutral's Hartree–Fock orbitals and G0W0 levels, in PySCF (6 atoms): 50 s on 4 vCPUs (Intel Xeon)."]}